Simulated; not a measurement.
{"formula": "Nd4Co3O10", "space_group": "P2_1/c", "property": "band gap", "method": {"name": "HSE06, without phonons or spin–orbit coupling", "program": "our DFT code", "known_error": "In our tests HSE06 and r²SCAN disagreed on which magnets are half-metals, as on Co₂MnSi and Co₂FeSi, and we have no test of one spin's gap against measurement."}, "notes": ["HSE06 exaggerates a metal's splitting of the spins, and can make a half-metal of one that really has no such gap, or no moments.", "The calculation keeps the crystal's symmetry, so it could miss a gap that needs orbitals or charges to order, or atoms to pair.", "The remaining notes are on the crystal's structure and ground state.", "Nd is calculated as trivalent, with its 4f electrons held in the core, so their moment and levels are left out. Its PAW file is pslibrary's, regenerated with an added f projector that was set by agreement with VASP.", "r²SCAN+U can choose the wrong magnetic order, or give one to a crystal that really has none."], "caution": "The crystal's structure or ground state is in some doubt; see the notes after the results.", "structure": {"cell": {"a": 14.174, "b": 5.493, "c": 5.442, "beta": 101.49}, "sites": [["Nd", "4e", 0.1002, 0.0146, 0.7852], ["Nd", "4e", 0.3634, 0.0077, 0.9773], ["Co", "2d", 0.5, 0, 0.5], ["Co", "4e", 0.2214, 0.5039, 0.8684], ["O", "4e", 0.064, 0.0629, 0.3023], ["O", "4e", 0.199, 0.7317, 0.5881], ["O", "4e", 0.2389, 0.2319, 0.6459], ["O", "4e", 0.3661, 0.5808, 0.9208], ["O", "4e", 0.4751, 0.2111, 0.7801]], "relaxed_in": "r²SCAN+U (U = 2.3 eV on Co)", "starting_structure": "a calculated one from the Materials Project"}, "values": {"band_gap_eV": 0.0, "gap_of_one_spin_eV": 3.16, "sizes_of_the_largest_moments_within_atomic_spheres_μB": {"Co": 2.29}}, "ground_state": {"method": "r²SCAN+U", "program": "our DFT code", "energy_above_hull_meV_per_atom": 24, "band_gap_eV": 0.0, "magnetic_order_without_4f_moments": "ferromagnetic", "kind_of_order_is_decided_in_this_method": false}, "notes_on_the_results": {"notes": ["It is a half-metal in HSE06: the minority spin has a gap of 3.16 eV, with the Fermi level about 1.4 eV above the gap's lower edge.", "In r²SCAN+U it is a half-metal too.", "The remaining notes are on the crystal's structure and ground state.", "The crystal's relaxation began in space group P2_1/c with 68 atoms in the primitive cell, and ended within 0.03 Å of a smaller cell in that group.", "Another structure of this formula, one from the Materials Project in space group P2_1/c, which starts out like the crystal and relaxes to a lower minimum that is 2% smaller in volume, lies 10 meV per atom below the crystal.", "The magnetic order is undecided, since the lowest states are too close to rank with confidence.", "The crystal comes out as a metal with its U, which suits insulators: a U favours moments, and an order of charges or orbitals that would open a gap can be missed."]}, "run_times": {"this_property": ["Our DFT code, HSE06 single point with band energies, with its SCF unconverged, 2 runs (34 atoms, 50 k-points, bands at 14 k-points, spin-polarised): 5.5 to 12 min each on 32 vCPUs (Intel Xeon).", "Our DFT code, PBEsol+U single point, 2 runs (34 atoms, 9 k-points, spin-polarised): 39 s to 5.5 min each on 4 vCPUs (Intel Xeon).", "Our DFT code, PBEsol+U search for the lowest filling of the orbitals (34 atoms, 9 k-points, spin-polarised, light settings): 16 min on 4 vCPUs (Intel Xeon).", "Our DFT code, HSE06 single point with band energies (34 atoms, 50 k-points, bands at 14 k-points, spin-polarised): 85 min on 32 vCPUs (Intel Xeon).", "Together these used 56 vCPU-hours."]}}